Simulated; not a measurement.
{"formula": "In2VBr5", "space_group": "Fmm2", "property": "band gap", "method": {"name": "HSE06, without phonons or spin–orbit coupling", "program": "dft", "known_error": "In our tests on 44 magnetic insulators of 3d metals, HSE06 missed the measured gap, mostly an edge of absorption, by 0.7 eV on average, and was usually too wide."}, "notes": ["Whether the gap is direct is judged in the zone of the magnetic cell, which is twice as large as the crystal's primitive cell and folds its bands.", "HSE06 can hold up moments and open a false gap in a compound that is really a metal, as many with one d electron or a mixed valence are.", "HSE06 with spin–orbit coupling isn't set up here for magnets.", "Spin–orbit coupling, which is left out, may change this gap.", "The remaining notes are on the crystal's structure and ground state.", "r²SCAN+U+rVV10 can choose the wrong magnetic order, or give one to a crystal that really has none."], "caution": "The crystal's structure or ground state is in some doubt; see the notes after the results.", "values": {"band_gap_eV": 2.14, "gap_type": "indirect", "least_direct_gap_eV": 2.22, "band_gap_with_spin_orbit_eV": null, "sizes_of_the_largest_moments_within_atomic_spheres_μB": {"V": 1.77}}, "structure": {"cell": {"a": 10.308, "b": 10.934, "c": 9.82}, "sites": [["In", "8b", 0.25, 0.25, 0], ["V", "4a", 0, 0, 0.2322], ["Br", "4a", 0, 0, 0.4709], ["Br", "8c", 0, 0.2338, 0.2025], ["Br", "8d", 0.229, 0, 0.1674]], "relaxed_in": "r²SCAN+U+rVV10 (U = 1 eV on V)", "starting_structure": "a calculated one from the Alexandria database"}, "ground_state": {"method": "r²SCAN+U+rVV10", "program": "dft", "energy_above_hull_meV_per_atom": 180, "band_gap_eV": 1.2, "magnetic_order": "antiferromagnetic"}, "notes_on_the_results": {"notes": ["The remaining notes are on the crystal's structure and ground state.", "The crystal's relaxation moved far from the starting structure."]}, "run_times": {"this_property": ["HSE06 single point with band energies (16 atoms, 16 k-points, bands at 3 k-points, spin-polarised): 69 s on 16 vCPUs (Intel Xeon)."]}}